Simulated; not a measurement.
{"material": "PtAl₂ on c-BN(001)", "family": "contacts to nitride semiconductors", "design": {"semiconductor": "c-BN", "face": "(001)", "contact": "PtAl2"}, "name": "PtAl₂ on c-BN(001)", "semiconductor": "c-BN", "semiconductor_face": "(001)", "contact": "PtAl2", "contact_structure": "relaxed from COD 9009032", "contact_space_group": "Fm-3m", "spin": "none, so any magnetic order is left out", "terminating_element": null, "segregated_element": null, "method": "Periodic cells of alternating semiconductor and contact, each with two interfaces and its own orientation of the contact, which takes the strain. The learned potential PET-MAD chose each cell's endings and arrangement. Our DFT code then relaxed all but the semiconductor's middle in r²SCAN (PAW, 480 eV). A barrier joins r²SCAN's Fermi level to the bulk's HSE06 band edges through the electrostatic potential in that middle, with spin–orbit coupling in the valence edge. It and the interface energy are means of the cell's two interfaces. The interface energy is against the bulk semiconductor and the strained contact, whose strain energy is the learned potential's, at the chemical potentials given, which are in the middle of any range that is left free, and against the pure element for any added atoms. That with no reservoir has each cell at the potentials that favour it least, of those that the two crystals allow. A relaxation has settled once its forces are under 0.12 eV/Å and the next step promises under 0.03 eV, or once they are under 0.35 eV/Å and two steps have gained under 0.03 eV.", "check_against_measurements": {"summary": "This method failed its comparison with measurements on such contacts. Against published electron barriers of 13 contacts on GaN and AlN, it was 1.16 eV off (root mean square), though studies of n-type and p-type layers differ by more than that among themselves. Within one study, the difference between two contacts was 1.00 eV off, which is worse than the 0.42 eV of predicting none. AlGaN₂, BN, most compounds and interface energies are unchecked. That comparison came before the search was made to favour stoichiometric faces, and a rerun of most of its cases was still worse than predicting none. The calculated gaps of GaN and AlN are 3.15 and 5.61 eV, against a measured 3.43 (Liu et al., MRS Proceedings) and 6.02 (Physical Review B 82, 075208, 2010). So these values are this method's, and aren't known to be a real contact's.", "properties": {}}, "notes": ["with one cell, the barrier is that of the arrangement found, and another search could give a different one", "every interface is clean and at 0 K; the search lets the outer 3 to 4 Å of each crystal mix, which for a reactive metal can take up most or all of the contact, as that may be only 11 Å thick", "the search is short and can miss the lowest arrangement, and the barriers have no image lowering or band bending", "the k-mesh is shifted to leave out the zone's centre, so states at a band's very edge aren't sampled; a negative barrier means that the Fermi level lies in the band, and its size is rough", "VASP supplied the band edges' small steps from the k-mesh to the true extrema, and the spin–orbit shift", "in choosing the cells, any more or less N than a stoichiometric face has was priced at whichever end of the semiconductor's range of chemical potentials favours it least"], "caution": "Some of these results are doubtful; see the notes after them.", "electron_barrier_eV": 2.73, "hole_barrier_eV": 3.05, "hse06_band_gap_eV": 5.78, "interface_energy_J_per_m2": 2.41, "interface_energy_with_no_reservoir_J_per_m2": 4.74, "values_are": "means over the cells", "cells_without_a_result": 0, "barrier_standard_error_eV": 0.27, "barrier_standard_error_is": "from the 0.27 eV by which such a contact's cells usually scatter", "chemical_potentials_against_the_elements_eV": {"B": -1.32, "N": -1.32, "Pt": -1.45, "Al": -0.73}, "cells": [{"contact_face": "(100)", "contact_strains_percent": [-3.2, -3.2], "area_angstrom2": 32.6, "formula": "Al20B48N53Pt8", "electron_barrier_eV": 2.73, "hole_barrier_eV": 3.05, "interface_energy_J_per_m2": 2.41, "rough_electron_barriers_at_the_semiconductors_upper_and_lower_faces_from_the_field_in_its_middle_eV": [2.84, 2.62], "k_mesh": [6, 6, 1], "largest_force_eV_per_angstrom": 0.347, "relaxation_settled": true, "thickest_mixed_layer_angstrom": 0.8, "contact_atoms": 28, "contact_atoms_over_3.6_angstrom_from_the_semiconductors": 16, "structure_from_the_learned_potential": {"lattice_angstrom": [[2.555, 5.11, 0.0], [-5.11, 2.555, 0.0], [-0.196, -1.751, 33.15]], "species": ["Al", "Al", "Al", "Al", "Pt", "Pt", "Al", "Al", "Al", "N", "N", "N", "N", "Al", "B", "B", "B", "B", "N", "N", "N", "N", "N", "B", "B", "B", "B", "B", "N", "N", "N", "N", "N", "B", "B", "B", "B", "B", "N", "N", "N", "N", "N", "B", "B", "B", "B", "B", "N", "N", "N", "N", "N", "B", "B", "B", "B", "B", "N", "N", "N", "N", "N", "B", "B", "B", "B", "B", "N", "N", "N", "N", "N", "B", "B", "B", "B", "B", "N", "N", "N", "N", "N", "B", "B", "B", "B", "B", "N", "N", "N", "N", "N", "B", "B", "B", "B", "B", "N", "N", "N", "N", "N", "B", "B", "B", "B", "Al", "N", "N", "N", "N", "Al", "Al", "Al", "Pt", "Pt", "Al", "Al", "Al", "Al", "Pt", "Pt", "Al", "Al", "Al", "Al", "Pt", "Pt"], "cartesian_positions_angstrom": [[-2.089, 4.798, -14.494], [0.491, 3.507, -14.368], [-3.404, 2.206, -14.306], [-0.798, 0.901, -14.165], [-1.482, 3.006, -12.938], [-2.697, 6.45, -12.786], [0.475, 2.789, -11.387], [-3.412, 2.74, -11.272], [-1.391, 4.905, -11.149], [0.328, 1.178, -10.342], [-0.554, 6.367, -10.189], [-2.446, 3.934, -9.92], [0.047, 3.87, -9.916], [-1.31, 1.196, -9.513], [-3.758, 3.871, -9.166], [-1.262, 3.835, -9.017], [-1.124, 6.406, -8.888], [0.985, 3.812, -8.849], [-3.838, 2.57, -8.148], [-3.841, 5.095, -8.148], [-1.279, 2.59, -8.124], [1.291, 5.033, -8.108], [-1.28, 5.143, -8.089], [-2.53, 2.577, -7.209], [-2.554, 7.66, -7.214], [-0.036, 2.536, -7.209], [-2.571, 5.118, -7.195], [0.006, 5.119, -7.164], [-0.004, 1.274, -6.324], [-2.567, 3.84, -6.313], [-2.546, 1.292, -6.312], [-2.561, 6.39, -6.313], [-0.009, 3.825, -6.312], [1.27, 3.831, -5.4], [-3.837, 3.834, -5.398], [-1.282, 3.83, -5.398], [-1.281, 6.393, -5.401], [-1.277, 1.282, -5.401], [1.275, 5.112, -4.516], [1.276, 2.558, -4.513], [-1.278, 5.112, -4.52], [-3.833, 2.556, -4.511], [-1.278, 2.553, -4.512], [-0.004, 5.111, -3.607], [-2.553, 2.556, -3.606], [-2.553, 5.109, -3.609], [-0.003, 0.002, -3.606], [0.0, 2.555, -3.606], [0.0, 6.387, -2.71], [-2.555, 3.832, -2.71], [-2.555, 6.387, -2.71], [0.0, 1.278, -2.71], [0.0, 3.832, -2.71], [1.278, 3.832, -1.807], [-1.278, 1.278, -1.807], [-1.278, 3.832, -1.807], [-1.278, 6.387, -1.807], [-3.832, 3.832, -1.807], [1.278, 5.11, -0.903], [-1.278, 2.555, -0.903], [-1.278, 5.11, -0.903], [-3.832, 2.555, -0.903], [-3.832, 5.11, -0.903], [-2.555, 5.11, 0.0], [0.0, 0.0, 0.0], [0.0, 2.555, 0.0], [0.0, 5.11, 0.0], [-2.555, 2.555, 0.0], [-2.555, 6.387, 0.903], [0.0, 1.278, 0.903], [0.0, 3.832, 0.903], [0.0, 6.387, 0.903], [-2.555, 3.832, 0.903], [-1.278, 3.832, 1.807], [-1.278, 6.387, 1.807], [-3.832, 3.832, 1.807], [1.278, 3.832, 1.807], [-1.278, 1.278, 1.807], [-1.278, 5.11, 2.71], [-3.832, 2.555, 2.71], [-3.832, 5.11, 2.71], [1.278, 5.11, 2.71], [-1.278, 2.555, 2.71], [0.003, 2.558, 3.602], [-0.001, 5.115, 3.597], [-2.558, 2.558, 3.602], [-2.553, 5.099, 3.605], [0.003, -0.004, 3.597], [0.011, 1.27, 4.494], [0.0, 3.846, 4.508], [-2.551, 6.376, 4.512], [-0.001, 6.394, 4.509], [-2.556, 3.827, 4.521], [-1.268, 1.302, 5.368], [1.272, 3.807, 5.383], [-1.282, 3.825, 5.409], [-1.271, 6.405, 5.422], [-3.819, 3.796, 5.428], [-1.207, 2.564, 6.263], [1.264, 5.123, 6.304], [-3.857, 2.564, 6.346], [-3.807, 5.096, 6.349], [-1.283, 5.094, 6.368], [-2.543, 7.466, 7.052], [0.018, 2.404, 7.079], [-0.008, 5.245, 7.105], [-2.608, 5.163, 7.371], [-2.11, 2.484, 7.974], [-2.63, 6.528, 8.125], [-0.262, 2.046, 8.391], [0.056, 5.743, 8.431], [-2.55, 4.186, 8.566], [1.449, 4.877, 9.432], [-1.465, 5.526, 9.5], [-4.114, 4.348, 9.689], [-0.136, 3.738, 11.118], [-4.33, 2.347, 11.159], [-2.246, 3.035, 12.452], [-0.987, 5.579, 12.607], [0.282, 1.763, 12.621], [1.566, 4.308, 12.777], [-1.647, 1.16, 14.159], [-2.894, 4.894, 14.162], [-2.272, 3.031, 15.742], [1.558, 4.304, 15.686], [0.285, 1.754, 15.717], [-0.994, 5.584, 15.712], [-0.312, 3.693, 17.277], [-4.242, 2.369, 17.27]]}, "structure_relaxed_in_r2scan": {"lattice_angstrom": [[2.555, 5.11, 0.0], [-5.11, 2.555, 0.0], [-0.22, -1.869, 33.328]], "species": ["Al", "Al", "Al", "Al", "Pt", "Pt", "Al", "Al", "Al", "N", "N", "N", "N", "Al", "B", "B", "B", "B", "N", "N", "N", "N", "N", "B", "B", "B", "B", "B", "N", "N", "N", "N", "N", "B", "B", "B", "B", "B", "N", "N", "N", "N", "N", "B", "B", "B", "B", "B", "N", "N", "N", "N", "N", "B", "B", "B", "B", "B", "N", "N", "N", "N", "N", "B", "B", "B", "B", "B", "N", "N", "N", "N", "N", "B", "B", "B", "B", "B", "N", "N", "N", "N", "N", "B", "B", "B", "B", "B", "N", "N", "N", "N", "N", "B", "B", "B", "B", "B", "N", "N", "N", "N", "N", "B", "B", "B", "B", "Al", "N", "N", "N", "N", "Al", "Al", "Al", "Pt", "Pt", "Al", "Al", "Al", "Al", "Pt", "Pt", "Al", "Al", "Al", "Al", "Pt", "Pt"], "cartesian_positions_angstrom": [[-2.176, 4.87, -14.564], [0.449, 3.57, -14.394], [-3.497, 2.268, -14.323], [-0.839, 0.92, -14.254], [-1.535, 3.037, -13.007], [-2.741, 6.479, -12.814], [0.428, 2.808, -11.433], [-3.455, 2.74, -11.3], [-1.435, 4.935, -11.191], [0.317, 1.195, -10.34], [-0.581, 6.373, -10.19], [-2.443, 3.941, -9.929], [0.062, 3.864, -9.922], [-1.327, 1.202, -9.537], [-3.749, 3.879, -9.186], [-1.258, 3.837, -9.04], [-1.123, 6.402, -8.891], [0.986, 3.809, -8.858], [-3.837, 2.568, -8.157], [-3.828, 5.098, -8.156], [-1.279, 2.591, -8.135], [1.288, 5.038, -8.119], [-1.273, 5.141, -8.092], [-2.532, 2.572, -7.238], [-2.555, 7.661, -7.236], [-0.036, 2.529, -7.235], [-2.562, 5.122, -7.216], [0.006, 5.117, -7.188], [-0.0, 1.27, -6.328], [-2.553, 3.841, -6.325], [-2.551, 1.287, -6.319], [-2.557, 6.394, -6.318], [-0.01, 3.825, -6.319], [1.27, 3.836, -5.418], [-3.829, 3.833, -5.424], [-1.278, 3.83, -5.41], [-1.282, 6.389, -5.416], [-1.277, 1.28, -5.421], [1.278, 5.114, -4.515], [1.276, 2.558, -4.52], [-1.28, 5.112, -4.515], [-3.835, 2.556, -4.519], [-1.276, 2.552, -4.512], [-0.002, 5.11, -3.614], [-2.556, 2.555, -3.615], [-2.557, 5.11, -3.614], [-0.0, 0.0, -3.613], [0.002, 2.555, -3.613], [0.0, 6.387, -2.71], [-2.555, 3.832, -2.71], [-2.555, 6.387, -2.71], [0.0, 1.278, -2.71], [0.0, 3.832, -2.71], [1.278, 3.832, -1.807], [-1.278, 1.278, -1.807], [-1.278, 3.832, -1.807], [-1.278, 6.387, -1.807], [-3.832, 3.832, -1.807], [1.278, 5.11, -0.903], [-1.278, 2.555, -0.903], [-1.278, 5.11, -0.903], [-3.832, 2.555, -0.903], [-3.832, 5.11, -0.903], [-2.555, 5.11, 0.0], [0.0, 0.0, 0.0], [0.0, 2.555, 0.0], [0.0, 5.11, 0.0], [-2.555, 2.555, 0.0], [-2.555, 6.387, 0.903], [0.0, 1.278, 0.903], [0.0, 3.832, 0.903], [0.0, 6.387, 0.903], [-2.555, 3.832, 0.903], [-1.278, 3.832, 1.807], [-1.278, 6.387, 1.807], [-3.832, 3.832, 1.807], [1.278, 3.832, 1.807], [-1.278, 1.278, 1.807], [-1.278, 5.11, 2.71], [-3.832, 2.555, 2.71], [-3.832, 5.11, 2.71], [1.278, 5.11, 2.71], [-1.278, 2.555, 2.71], [0.001, 2.554, 3.611], [-0.001, 5.112, 3.611], [-2.558, 2.556, 3.614], [-2.554, 5.098, 3.619], [0.003, 0.001, 3.608], [0.008, 1.274, 4.505], [0.0, 3.841, 4.514], [-2.557, 6.378, 4.515], [-0.009, 6.394, 4.522], [-2.55, 3.822, 4.527], [-1.273, 1.306, 5.389], [1.272, 3.81, 5.394], [-1.282, 3.823, 5.436], [-1.279, 6.408, 5.449], [-3.815, 3.794, 5.446], [-1.215, 2.557, 6.278], [1.255, 5.121, 6.306], [-3.875, 2.56, 6.342], [-3.809, 5.102, 6.342], [-1.284, 5.099, 6.384], [-2.553, 7.467, 7.065], [0.029, 2.466, 7.096], [-0.005, 5.254, 7.128], [-2.622, 5.166, 7.387], [-2.071, 2.491, 8.027], [-2.652, 6.537, 8.136], [-0.226, 2.258, 8.434], [0.075, 5.747, 8.452], [-2.565, 4.189, 8.571], [1.365, 4.75, 9.508], [-1.478, 5.534, 9.509], [-4.133, 4.272, 9.703], [-0.233, 3.713, 11.235], [-4.416, 2.325, 11.231], [-2.342, 2.998, 12.614], [-1.094, 5.556, 12.695], [0.19, 1.713, 12.725], [1.484, 4.262, 12.899], [-1.747, 1.1, 14.281], [-2.986, 4.839, 14.23], [-2.381, 2.992, 15.852], [1.462, 4.216, 15.806], [0.215, 1.703, 15.837], [-1.118, 5.525, 15.831], [-0.422, 3.64, 17.428], [-4.343, 2.308, 17.418]]}}], "notes_on_the_results": {"notes": ["in cell 1 one or more of the contact's atoms have at least four N neighbours, as in their nitride, which the mixed layer's thickness can miss; the barrier is that of this reacted interface", "in cell 1 the two interfaces together hold much more N than the semiconductor's formula gives, as the search could add and remove atoms; a real contact with less N to draw on could have another barrier", "the search could add or remove atoms at the chemical potentials given, as if from a reservoir, and the interface energy includes what that gained; had the two crystals been their only source, with pure elements left over, the same cells would give 4.74 J/m², or less if those elements reacted in turn"]}, "run_times": ["structure search with the learned potential PET-MAD (129 atoms): 840 s on 16 vCPUs (AMD EPYC).", "r²SCAN relaxation in our DFT code (129 atoms): 105 s on 16 vCPUs (AMD EPYC).", "r²SCAN single point in our DFT code (129 atoms): 375 s on 16 vCPUs (AMD EPYC)."]}